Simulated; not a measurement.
{"material": "amorphous Ta₀.₇Ca₀.₃O₂.₀₅ on monolayer WS₂", "family": "amorphous insulators on monolayer channels", "design": {"channel": "WS2", "host": "Ta", "guest": "Ca", "share": 0.3, "nitrogen": 0}, "what": "one cell of amorphous Ta₀.₇Ca₀.₃O₂.₀₅", "formula": "Ca10Ta24O70", "method": "Quenched from the melt with the learned potential PET-MAD, which also gave the vibrations, and relaxed with its cell in r²SCAN (our DFT code). The gap with vibrations is from one snapshot, so its difference from the gap at rest is noisy. A gap is at Γ. It passes over one filled level for every 20 anions, and up to as many empty ones that are spread over fewer than ten atoms. The optical permittivity is from r²SCAN in VASP.", "check_against_measurements": {"summary": "This method failed its check, against 20 barriers for holes by photoemission on MoS₂ and WS₂ of one or more layers. A change of insulator was 1.31 eV off (root mean square), where 0.5 was allowed and predicting no change gives 1.28. The values were 1.0 eV off, and the worst, one each of TiO₂ and ZnO, 2.5 eV. Three changes of channel on silica were 0.95 eV off, against 0.57. Six conduction edges by internal photoemission were from 0.4 eV too low to 1.4 eV too high. These figures are from before hydrogen was tethered to the anions in the melt. The channel's gap, which the barrier for electrons subtracts, is unchecked, as are the density, the permittivity and the bonds.", "properties": {}}, "caveats": ["By our own rule, a cell is partly crystallised if its cations' strongest Bragg peak is over half a perfect crystal's. Glassy ones have 0.15 to 0.4 of it, and some lie between.", "The hybrid's gaps of these glasses can miss those of real films by about 2 eV either way. Silica's is 9.9 eV against a measured 8.9 (Afanas'ev and Stesmans, 2000)."], "quench_ps": 13.8, "partly_crystallised": false, "density_g_cm3": 6.468, "optical_permittivity_zz": 3.721, "gap_ev": {"r2scan": 4.226, "hse06": 5.306, "dielectric_dependent_pbe0": 6.248, "dielectric_dependent_pbe0_with_vibrations": 6.028}, "cations": {"Ca": {"anions_around": 6.4, "median_bond_angstrom": 2.395}, "Ta": {"anions_around": 5.917, "median_bond_angstrom": 1.977}}, "largest_force_left_ev_angstrom": 0.056, "structure_from_learned_potential": {"lattice_angstrom": [[11.641, 0.0, 0.0], [0.0, 11.641, 0.0], [0.0, 0.0, 11.641]], "sites_fractional": [["Ca", 0.4975, 0.5474, 0.2031], ["O", 0.3086, 0.1778, 0.0216], ["O", 0.5255, 0.7108, 0.3083], ["Ca", 0.0393, 0.5813, 0.5067], ["O", 0.2545, 0.1639, 0.8021], ["O", 0.9826, 0.2209, 0.8388], ["O", 0.9891, 0.2143, 0.0721], ["O", 0.3298, 0.6081, 0.8914], ["O", 0.5065, 0.1629, 0.1214], ["O", 0.6962, 0.1228, 0.5096], ["O", 0.0831, 0.9397, 0.6322], ["O", 0.3796, 0.9254, 0.018], ["O", 0.7658, 0.3112, 0.6199], ["O", 0.4216, 0.0303, 0.8128], ["Ta", 0.7277, 0.1259, 0.6783], ["Ca", 0.7528, 0.5196, 0.6439], ["O", 0.8554, 0.0473, 0.9585], ["O", 0.651, 0.2614, 0.3056], ["Ca", 0.8311, 0.941, 0.1149], ["Ta", 0.2163, 0.5472, 0.0461], ["O", 0.152, 0.9998, 0.9223], ["Ca", 0.1443, 0.2723, 0.9498], ["Ta", 0.8245, 0.071, 0.4109], ["O", 0.7362, 0.2228, 0.8357], ["O", 0.783, 0.6958, 0.9484], ["O", 0.4778, 0.7075, 0.0765], ["O", 0.8061, 0.9171, 0.484], ["Ta", 0.958, 0.6474, 0.2443], ["O", 0.6491, 0.5682, 0.0658], ["O", 0.344, 0.2838, 0.6108], ["O", 0.8239, 0.7253, 0.3144], ["O", 0.6584, 0.8551, 0.0912], ["Ta", 0.7757, 0.7627, 0.4666], ["Ta", 0.3029, 0.6529, 0.7304], ["O", 0.5529, 0.3216, 0.4911], ["Ta", 0.8796, 0.2037, 0.9569], ["O", 0.886, 0.5679, 0.1108], ["O", 0.4023, 0.7282, 0.626], ["Ta", 0.2288, 0.708, 0.2645], ["Ca", 0.4878, 0.8799, 0.2005], ["O", 0.1149, 0.428, 0.0679], ["Ca", 0.9933, 0.9916, 0.8011], ["Ta", 0.4454, 0.4237, 0.5603], ["Ta", 0.1072, 0.0256, 0.508], ["Ta", 0.9558, 0.7041, 0.9736], ["O", 0.9865, 0.0295, 0.4036], ["Ta", 0.2161, 0.3083, 0.4589], ["O", 0.3085, 0.6724, 0.405], ["O", 0.5093, 0.5556, 0.4919], ["Ta", 0.3977, 0.0284, 0.4408], ["Ta", 0.3663, 0.769, 0.9614], ["Ta", 0.63, 0.7299, 0.0014], ["Ta", 0.6063, 0.332, 0.8197], ["O", 0.3335, 0.421, 0.438], ["O", 0.9643, 0.5163, 0.3293], ["O", 0.9658, 0.812, 0.867], ["O", 0.246, 0.7324, 0.0569], ["O", 0.143, 0.6353, 0.6902], ["O", 0.3002, 0.8436, 0.2465], ["O", 0.8618, 0.2358, 0.4059], ["O", 0.0784, 0.7235, 0.3457], ["O", 0.7454, 0.4691, 0.4514], ["O", 0.9485, 0.7862, 0.113], ["O", 0.9162, 0.5428, 0.8928], ["O", 0.8673, 0.678, 0.5594], ["O", 0.9466, 0.4865, 0.6704], ["O", 0.3302, 0.4203, 0.0171], ["Ta", 0.2995, 0.0435, 0.9275], ["O", 0.3476, 0.5124, 0.6707], ["O", 0.7784, 0.0386, 0.2689], ["O", 0.103, 0.6241, 0.9294], ["O", 0.11, 0.4014, 0.5276], ["O", 0.305, 0.5724, 0.1893], ["O", 0.5772, 0.3581, 0.986], ["O", 0.3707, 0.1892, 0.3853], ["O", 0.8861, 0.104, 0.6568], ["O", 0.7152, 0.4643, 0.8426], ["O", 0.1502, 0.2863, 0.3208], ["O", 0.6294, 0.7405, 0.5268], ["O", 0.8104, 0.3483, 0.0324], ["O", 0.1304, 0.405, 0.8075], ["O", 0.4202, 0.0623, 0.5946], ["Ca", 0.9805, 0.2861, 0.6438], ["Ta", 0.3963, 0.1763, 0.7235], ["O", 0.5558, 0.4301, 0.6996], ["O", 0.1388, 0.1756, 0.5527], ["O", 0.2421, 0.9823, 0.4298], ["O", 0.5088, 0.0432, 0.316], ["Ta", 0.4645, 0.7101, 0.4551], ["O", 0.1038, 0.6258, 0.1606], ["Ta", 0.4334, 0.2974, 0.0379], ["Ta", 0.7195, 0.3173, 0.461], ["Ta", 0.0479, 0.5308, 0.7859], ["Ca", 0.0023, 0.3484, 0.2166], ["O", 0.3123, 0.8103, 0.8114], ["O", 0.443, 0.2765, 0.8567], ["O", 0.4467, 0.3517, 0.2001], ["O", 0.539, 0.7712, 0.8752], ["Ca", 0.5059, 0.8862, 0.7056], ["O", 0.6744, 0.9859, 0.7153], ["O", 0.5675, 0.2044, 0.7064], ["Ta", 0.5051, 0.2117, 0.2754], ["Ta", 0.781, 0.4984, 0.9919], ["O", 0.4573, 0.8789, 0.461]]}, "structure_after_r2scan": {"lattice_angstrom": [[11.356, -0.225, -0.051], [-0.225, 11.781, -0.118], [-0.051, -0.118, 11.257]], "sites_fractional": [["Ca", 0.4997, 0.5537, 0.2541], ["O", 0.3157, 0.1777, 0.0195], ["O", 0.6112, 0.7148, 0.3586], ["Ca", 0.029, 0.5909, 0.5094], ["O", 0.2536, 0.1484, 0.7934], ["O", 0.9754, 0.189, 0.8361], ["O", 0.9989, 0.2066, 0.0767], ["O", 0.3386, 0.6137, 0.9163], ["O", 0.5163, 0.1762, 0.1251], ["O", 0.6738, 0.1175, 0.5152], ["O", 0.0542, 0.9384, 0.6236], ["O", 0.4034, 0.942, 0.0213], ["O", 0.7561, 0.2986, 0.6449], ["O", 0.4265, 0.0248, 0.8028], ["Ta", 0.7364, 0.115, 0.6761], ["Ca", 0.7364, 0.5578, 0.6426], ["O", 0.8556, 0.0311, 0.98], ["O", 0.6614, 0.2219, 0.3242], ["Ca", 0.8912, 0.9402, 0.1562], ["Ta", 0.2237, 0.5397, 0.046], ["O", 0.1547, 0.9862, 0.9309], ["Ca", 0.148, 0.2637, 0.939], ["Ta", 0.7855, 0.0877, 0.3846], ["O", 0.7323, 0.2034, 0.844], ["O", 0.7748, 0.6645, 0.9395], ["O", 0.4899, 0.7273, 0.1113], ["O", 0.7636, 0.9305, 0.4495], ["Ta", 0.9648, 0.6498, 0.241], ["O", 0.6445, 0.5632, 0.09], ["O", 0.3419, 0.2879, 0.6113], ["O", 0.8539, 0.7572, 0.3026], ["O", 0.7083, 0.8473, 0.0976], ["Ta", 0.7541, 0.7735, 0.4431], ["Ta", 0.3011, 0.6548, 0.7512], ["O", 0.5288, 0.3216, 0.4517], ["Ta", 0.8791, 0.1855, 0.9662], ["O", 0.8797, 0.5682, 0.113], ["O", 0.402, 0.7252, 0.6383], ["Ta", 0.2451, 0.7208, 0.2604], ["Ca", 0.577, 0.9936, 0.138], ["O", 0.115, 0.422, 0.0509], ["Ca", 0.9886, 0.9704, 0.8089], ["Ta", 0.4299, 0.4296, 0.5639], ["Ta", 0.0534, 0.0391, 0.5062], ["Ta", 0.9526, 0.6876, 0.964], ["O", 0.9464, 0.0378, 0.369], ["Ta", 0.1993, 0.3071, 0.4474], ["O", 0.3594, 0.6799, 0.3754], ["O", 0.5089, 0.5605, 0.5003], ["Ta", 0.3567, 0.9979, 0.3989], ["Ta", 0.3825, 0.7824, 0.9886], ["Ta", 0.6415, 0.7222, 0.0266], ["Ta", 0.6178, 0.3194, 0.8027], ["O", 0.3245, 0.4234, 0.4302], ["O", 0.9538, 0.5256, 0.333], ["O", 0.9574, 0.7824, 0.843], ["O", 0.2534, 0.7596, 0.0864], ["O", 0.1456, 0.6278, 0.6931], ["O", 0.3031, 0.8757, 0.2849], ["O", 0.8516, 0.246, 0.4242], ["O", 0.1031, 0.7218, 0.3504], ["O", 0.736, 0.462, 0.4639], ["O", 0.9765, 0.7783, 0.1], ["O", 0.9205, 0.5177, 0.9045], ["O", 0.8514, 0.6901, 0.5353], ["O", 0.9315, 0.5001, 0.6642], ["O", 0.3366, 0.4124, 0.0152], ["Ta", 0.3031, 0.0437, 0.9221], ["O", 0.3533, 0.5154, 0.6876], ["O", 0.7496, 0.046, 0.2309], ["O", 0.1115, 0.6219, 0.9253], ["O", 0.1018, 0.4081, 0.5197], ["O", 0.3171, 0.5752, 0.1849], ["O", 0.6021, 0.366, 0.9798], ["O", 0.3416, 0.1805, 0.3696], ["O", 0.891, 0.1002, 0.6149], ["O", 0.7188, 0.4606, 0.8308], ["O", 0.1308, 0.2929, 0.3049], ["O", 0.6327, 0.7604, 0.58], ["O", 0.8215, 0.3411, 0.0417], ["O", 0.1078, 0.3836, 0.7854], ["O", 0.3723, 0.0574, 0.5662], ["Ca", 0.9727, 0.2934, 0.6332], ["Ta", 0.3924, 0.1556, 0.6957], ["O", 0.5641, 0.4108, 0.6736], ["O", 0.1174, 0.1854, 0.5467], ["O", 0.1865, 0.0007, 0.4221], ["O", 0.4917, 0.0496, 0.3081], ["Ta", 0.4892, 0.7255, 0.4853], ["O", 0.1149, 0.6144, 0.1643], ["Ta", 0.4481, 0.2996, 0.0333], ["Ta", 0.7044, 0.3136, 0.479], ["Ta", 0.0409, 0.5179, 0.7853], ["Ca", 0.986, 0.3631, 0.1996], ["O", 0.3185, 0.8079, 0.8308], ["O", 0.4578, 0.2689, 0.8541], ["O", 0.4656, 0.3597, 0.2057], ["O", 0.547, 0.7696, 0.8977], ["Ca", 0.5285, 0.8773, 0.7259], ["O", 0.6999, 0.9773, 0.7341], ["O", 0.5646, 0.1833, 0.6926], ["Ta", 0.4923, 0.2242, 0.2982], ["Ta", 0.7613, 0.4802, 0.9962], ["O", 0.4485, 0.881, 0.4693]]}, "run_times": ["r²SCAN and HSE06 on the channel in our DFT code, 2 runs (3 to 12 atoms): 22 to 28 s each on 16 vCPUs (AMD EPYC, Intel Xeon).", "melt, quench and vibrations of the glass with PET-MAD, 6 runs (104 atoms): 1,608 to 1,800 s each on 4 vCPUs (AMD EPYC).", "r²SCAN relaxation of the glass in our DFT code, 6 runs (104 atoms): 127 to 1,175 s each on 16 vCPUs (AMD EPYC, Intel Xeon).", "levels of the glass in our DFT code, once with HSE06 and twice with dielectric-dependent PBE0, 6 runs (104 atoms): 307 to 960 s each on 16 vCPUs (AMD EPYC, Intel Xeon).", "melt and quench of the film with PET-MAD, 16 runs (125 atoms): 1,939 to 2,838 s each on 4 vCPUs (AMD EPYC).", "relaxation of the sheet on the film with PET-MAD and D3, 16 runs (161 atoms): 454 to 661 s each on 4 vCPUs (AMD EPYC).", "r²SCAN+rVV10 relaxation of the stack in our DFT code, 16 runs (161 atoms): 71 to 257 s each on 16 vCPUs (AMD EPYC, Intel Xeon)."]}